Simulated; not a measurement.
{"formula": "Tl2NiVF6", "space_group": "Fm-3m", "property": "refractive index and optical absorption", "method": {"name": "r²SCAN+U by independent particles, moved to HSE06's gap, without excitons, local fields, phonons or spin–orbit coupling", "program": "dft", "known_error": "We have no test on magnets, and in our tests on 54 other crystals with direct gaps over 1.2 eV, it missed the refractive index measured below the gap by 3% on average."}, "notes": ["In a magnet one shift for all transitions is crude, and those within an ion's own shell, which colour many such crystals, are missing. If p, d or f levels of Tl form a band edge, spin–orbit coupling mixes them, which can brighten a weak or forbidden transition, though not one that parity forbids.", "Spin–orbit coupling, which is left out, narrows the band gap by an estimated 0.11 eV, and may move the onsets by as much.", "The onsets share the error of HSE06's gap. In our tests on 44 magnetic insulators of 3d metals, HSE06 missed the measured gap, mostly an edge of absorption, by 0.7 eV on average, and was usually too wide.", "The remaining notes are on the crystal's structure and ground state.", "In our tests on five chlorides and bromides, the gap in r²SCAN with a U was up to 1.5 eV too narrow. We have tested no fluoride, whose gap may be several eV too narrow.", "With spin–orbit coupling a gap in r²SCAN+U is usually too narrow, so it needn't be nearer the real one than the gap without.", "r²SCAN+U can choose the wrong magnetic order, or give one to a crystal that really has none."], "caution": "Some of these results are doubtful; see the notes after them.", "values": {"refractive_index_at_long_wavelengths": 1.82, "electronic_permittivity": 3.31, "refractive_index_at_589_nm": 1.85, "abbe_number": null, "onset_of_direct_absorption_at_1_per_μm_eV": 4.11, "onset_above_band_gap_eV": 1.55, "onset_of_direct_absorption_at_10_per_μm_eV": 5.84, "direct_absorption_at_589_nm_per_μm": 0, "efficiency_of_an_ideal_solar_cell_0.5_μm_thick_by_direct_absorption_percent": 0.9}, "structure": {"cell": {"a": 8.282}, "sites": [["Tl", "8c", 0.25, 0.25, 0.25], ["Ni", "4a", 0, 0, 0], ["V", "4b", 0.5, 0.5, 0.5], ["F", "24e", 0.2452, 0, 0]], "relaxed_in": "r²SCAN+U (U = 2.4 eV on Ni and 1 eV on V)", "starting_structure": "a calculated one from the Alexandria database"}, "ground_state": {"method": "r²SCAN+U", "program": "dft", "energy_above_hull_meV_per_atom": 47, "magnetic_order": "ferromagnetic"}, "notes_on_the_results": {"notes": ["Every transition is moved up by 0.90 eV, which makes the least direct gap 2.71 eV, as in HSE06. The band gap in HSE06 is 2.57 eV, and without a phonon or the flip of a spin nothing is absorbed between the two.", "The transition across r²SCAN+U's least direct gap, at X, is forbidden or nearly so: its Kane energy 2|p|²/m is under 0.01 eV. The first transition at that point whose mean Kane energy is 1 eV or more lies 2.49 eV higher.", "Direct absorption that is under 1 per μm, but can still matter in a thick piece, begins at the least direct gap of 2.71 eV.", "Up to 10 eV, the mean ε₂, smoothed by 0.1 eV, has peaks of 3.6 at 7.2 eV and 6.6 at 9.4 eV.", "The index rises by 0.0256 from 656 to 486 nm, for an Abbe number of 33.4, which doesn't count, since the crystal absorbs at or near those wavelengths.", "Sunlight (AM1.5G) offers 5.4 mA/cm² above the band gap of 2.57 eV, of which a film 500 nm thick on a mirror, with no reflection at its front, absorbs 0.5 by direct transitions. With only the radiative loss of a perfect absorber with that gap, a film's efficiency would be 0.9%.", "The remaining notes are on the crystal's structure and ground state.", "The lowest calculated mixture of competing phases rests on the fitted energy of Ni, with which that metal's compounds are usually off by 0.1 eV for each of its atoms, and seldom by over 0.3. Alloys and other metal-rich compounds of Ni are left out in r²SCAN+U, and one of them might lower the mixture."]}, "run_times": {"this_property": ["HSE06 single point (10 atoms, 4×4×4 k-mesh, spin-polarised): 45 s on 16 vCPUs (Intel Xeon).", "r²SCAN+U single point with independent-particle optics (10 atoms, 8×8×8 k-mesh, 93 bands, k·p interpolation between the k-points, spin-polarised): 70 s on 4 vCPUs (Intel Xeon).", "r²SCAN+U single point with independent-particle optics (10 atoms, 8×8×8 k-mesh, 1 k-point for the optics, 25 empty bands, spin-polarised): 47 s on 4 vCPUs (Intel Xeon).", "Together these used 20 vCPU-minutes."]}}